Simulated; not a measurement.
{"series": "Al0.75Sc0.25N with n Y on cation sites, in a cell of 48 formula units, stress-free", "what_changes": "the number n", "about": "These values are gathered from the members' own records, and the series may have further members that aren't given here. A pair of members is compared in the methods that have both. The methods disagree on it if two put it in opposite orders, each by more than any stated margin, and it's otherwise too close to tell if one is within that margin. Signs are counted likewise. A percentage is null where the mean size is within the margin. Agreement between methods doesn't show that they're right.", "quantities": [{"quantity": "the rock salt phase's energy over the wurtzite phase's, in meV per formula unit", "methods_and_checks": ["DFT, from structures that the learned potential PET-MAD proposed. Each semilocal functional has its own relaxations, and any other method is a single point on those of r²SCAN+rVV10. Rock salt's cations are always quasi-random. The nearest checks against measurements follow, for r²SCAN+rVV10. The dopant's share past which rock salt is lower than wurtzite, against where it first appears in films: 33% off on 4 values (mark 25%). This missed our marks. It's 49% against 35 to 40% in AlScN, 37% against 58% in ZnMgO, and 19% against 30% in AlCrN."], "members": [{"member": "n = 0 (Al36Sc12N48)", "r²SCAN+rVV10": 157.7, "r²SCAN": 202.4, "PBEsol": 74.5, "LDA": 53.4, "HSE06": 160.3}, {"member": "n = 1 (Al35Sc12YN48)", "r²SCAN+rVV10": 170.2, "r²SCAN": 214.7, "PBEsol": 86.9, "LDA": 67.3, "HSE06": 173.4}, {"member": "n = 2 (Al34Sc12Y2N48)", "r²SCAN+rVV10": 192.4, "r²SCAN": 237.0, "PBEsol": 106.7, "LDA": 88.7, "HSE06": 195.8}, {"member": "n = 4 (Al32Sc12Y4N48)", "r²SCAN+rVV10": 184.1, "r²SCAN": 228.5, "PBEsol": 102.4, "LDA": 85.4, "HSE06": 190.3}, {"member": "n = 6 (Al30Sc12Y6N48)", "r²SCAN+rVV10": 178.6, "r²SCAN": 221.3, "PBEsol": 102.1, "LDA": 85.5, "HSE06": 188.3}, {"member": "n = 8 (Al28Sc12Y8N48)", "r²SCAN+rVV10": 146.7, "r²SCAN": 190.5, "PBEsol": 74.1, "LDA": 56.7, "HSE06": 159.5}], "agreement": {"margin": 2.0, "all methods": {"on_each_member's_sign": {"agree": 6, "disagree": 0}, "on_each_pair's_order": {"agree": 13, "disagree": 1, "too_close_to_tell": 1}}, "r²SCAN against r²SCAN+rVV10": {"on_each_member's_sign": {"agree": 6, "disagree": 0}, "on_each_pair's_order": {"agree": 15, "disagree": 0}, "mean_difference": 44.1, "mean_absolute_difference_as_percent_of_the_mean_size": 25.7, "mean_absolute_difference_in_changes_between_members_as_percent_of_their_mean_size": 4.0}, "PBEsol against r²SCAN+rVV10": {"on_each_member's_sign": {"agree": 6, "disagree": 0}, "on_each_pair's_order": {"agree": 13, "disagree": 0, "too_close_to_tell": 2}, "mean_difference": -80.5, "mean_absolute_difference_as_percent_of_the_mean_size": 46.9, "mean_absolute_difference_in_changes_between_members_as_percent_of_their_mean_size": 27.6}, "LDA against r²SCAN+rVV10": {"on_each_member's_sign": {"agree": 6, "disagree": 0}, "on_each_pair's_order": {"agree": 13, "disagree": 1, "too_close_to_tell": 1}, "mean_difference": -98.8, "mean_absolute_difference_as_percent_of_the_mean_size": 57.6, "mean_absolute_difference_in_changes_between_members_as_percent_of_their_mean_size": 34.0}, "HSE06 against r²SCAN+rVV10": {"on_each_member's_sign": {"agree": 6, "disagree": 0}, "on_each_pair's_order": {"agree": 13, "disagree": 0, "too_close_to_tell": 2}, "mean_difference": 6.32, "mean_absolute_difference_as_percent_of_the_mean_size": 3.7, "mean_absolute_difference_in_changes_between_members_as_percent_of_their_mean_size": 23.2}}}, {"quantity": "the wurtzite phase's gap, in eV", "methods_and_checks": ["DFT, from structures that the learned potential PET-MAD proposed. Each semilocal functional has its own relaxations, and any other method is a single point on those of r²SCAN+rVV10. The gap counts a defect's level. The nearest checks against measurements follow. The HSE06 gap, against AlScN, AlBN, AlYN and ZnMgO films: 12% off on 13 values (mark 10%); the changes are 39% off; 7 of 8 go the right way. This missed our marks."], "members": [{"member": "n = 0 (Al36Sc12N48)", "r²SCAN+rVV10": 3.93, "r²SCAN": 3.97, "PBEsol": 3.43, "LDA": 3.4, "HSE06": 4.81}, {"member": "n = 1 (Al35Sc12YN48)", "r²SCAN+rVV10": 3.91, "r²SCAN": 3.94, "PBEsol": 3.41, "LDA": 3.39, "HSE06": 4.76}, {"member": "n = 2 (Al34Sc12Y2N48)", "r²SCAN+rVV10": 3.78, "r²SCAN": 3.81, "PBEsol": 3.32, "LDA": 3.29, "HSE06": 4.69}, {"member": "n = 4 (Al32Sc12Y4N48)", "r²SCAN+rVV10": 3.63, "r²SCAN": 3.66, "PBEsol": 3.17, "LDA": 3.13, "HSE06": 4.51}, {"member": "n = 6 (Al30Sc12Y6N48)", "r²SCAN+rVV10": 3.54, "r²SCAN": 3.57, "PBEsol": 3.09, "LDA": 3.05, "HSE06": 4.38}, {"member": "n = 8 (Al28Sc12Y8N48)", "r²SCAN+rVV10": 3.34, "r²SCAN": 3.38, "PBEsol": 2.88, "LDA": 2.84, "HSE06": 4.17}], "agreement": {"margin": 0.03, "all methods": {"on_each_member's_sign": {"agree": 6, "disagree": 0}, "on_each_pair's_order": {"agree": 14, "disagree": 0, "too_close_to_tell": 1}}, "r²SCAN against r²SCAN+rVV10": {"on_each_member's_sign": {"agree": 6, "disagree": 0}, "on_each_pair's_order": {"agree": 14, "disagree": 0, "too_close_to_tell": 1}, "mean_difference": 0.0333, "mean_absolute_difference_as_percent_of_the_mean_size": 0.9, "mean_absolute_difference_in_changes_between_members_as_percent_of_their_mean_size": 1.9}, "PBEsol against r²SCAN+rVV10": {"on_each_member's_sign": {"agree": 6, "disagree": 0}, "on_each_pair's_order": {"agree": 14, "disagree": 0, "too_close_to_tell": 1}, "mean_difference": -0.472, "mean_absolute_difference_as_percent_of_the_mean_size": 12.8, "mean_absolute_difference_in_changes_between_members_as_percent_of_their_mean_size": 8.8}, "LDA against r²SCAN+rVV10": {"on_each_member's_sign": {"agree": 6, "disagree": 0}, "on_each_pair's_order": {"agree": 14, "disagree": 0, "too_close_to_tell": 1}, "mean_difference": -0.505, "mean_absolute_difference_as_percent_of_the_mean_size": 13.7, "mean_absolute_difference_in_changes_between_members_as_percent_of_their_mean_size": 6.9}, "HSE06 against r²SCAN+rVV10": {"on_each_member's_sign": {"agree": 6, "disagree": 0}, "on_each_pair's_order": {"agree": 14, "disagree": 0, "too_close_to_tell": 1}, "mean_difference": 0.865, "mean_absolute_difference_as_percent_of_the_mean_size": 23.5, "mean_absolute_difference_in_changes_between_members_as_percent_of_their_mean_size": 13.1}}}, {"quantity": "the barrier to uniform reversal by the layered hexagonal structure, in meV per formula unit", "methods_and_checks": ["DFT, from structures that the learned potential PET-MAD proposed. Each semilocal functional has its own relaxations, and any other method is a single point on those of r²SCAN+rVV10. A barrier is its top over the starting state, so it leaves out the larger climb from any lower structure on the way. Barriers have no measured values. The nearest checks against measurements follow, for r²SCAN+rVV10. The steepest slope of a uniform reversal's energy against its polarisation, in stress-free cells, against alloy films' coercive fields: 4.0 times as large on 9 values (mark 50%). This missed our marks. In clamped AlScN it's 6 times. Films switch by nuclei and moving walls. That slope's relative changes, against those of coercive fields: the changes are 39% off; 12 of 14 go the right way. This met our marks."], "members": [{"member": "n = 0 (Al36Sc12N48)", "r²SCAN+rVV10": 117.4, "r²SCAN": 126.8, "PBEsol": 85.4, "LDA": 79.8, "HSE06": 115.3}, {"member": "n = 1 (Al35Sc12YN48)", "r²SCAN+rVV10": 122.8, "r²SCAN": 132.0, "PBEsol": 89.4, "LDA": 84.3, "HSE06": 120.2}, {"member": "n = 2 (Al34Sc12Y2N48)", "r²SCAN+rVV10": 130.9, "r²SCAN": 140.7, "PBEsol": 93.6, "LDA": 88.7, "HSE06": 126.9}, {"member": "n = 4 (Al32Sc12Y4N48)", "r²SCAN+rVV10": 124.5, "r²SCAN": 133.8, "PBEsol": 88.5, "LDA": 84.1, "HSE06": 120.8}, {"member": "n = 6 (Al30Sc12Y6N48)", "r²SCAN+rVV10": 116.5, "r²SCAN": 125.5, "PBEsol": 80.1, "LDA": 75.7, "HSE06": 112.9}, {"member": "n = 8 (Al28Sc12Y8N48)", "r²SCAN+rVV10": 117.6, "r²SCAN": 126.6, "PBEsol": 79.8, "LDA": 75.5, "HSE06": 112.8}], "agreement": {"margin": 2.0, "all methods": {"on_each_member's_sign": {"agree": 6, "disagree": 0}, "on_each_pair's_order": {"agree": 11, "disagree": 0, "too_close_to_tell": 4}}, "r²SCAN against r²SCAN+rVV10": {"on_each_member's_sign": {"agree": 6, "disagree": 0}, "on_each_pair's_order": {"agree": 11, "disagree": 0, "too_close_to_tell": 4}, "mean_difference": 9.28, "mean_absolute_difference_as_percent_of_the_mean_size": 7.6, "mean_absolute_difference_in_changes_between_members_as_percent_of_their_mean_size": 5.4}, "PBEsol against r²SCAN+rVV10": {"on_each_member's_sign": {"agree": 6, "disagree": 0}, "on_each_pair's_order": {"agree": 11, "disagree": 0, "too_close_to_tell": 4}, "mean_difference": -35.5, "mean_absolute_difference_as_percent_of_the_mean_size": 29.2, "mean_absolute_difference_in_changes_between_members_as_percent_of_their_mean_size": 41.7}, "LDA against r²SCAN+rVV10": {"on_each_member's_sign": {"agree": 6, "disagree": 0}, "on_each_pair's_order": {"agree": 11, "disagree": 0, "too_close_to_tell": 4}, "mean_difference": -40.3, "mean_absolute_difference_as_percent_of_the_mean_size": 33.1, "mean_absolute_difference_in_changes_between_members_as_percent_of_their_mean_size": 34.7}, "HSE06 against r²SCAN+rVV10": {"on_each_member's_sign": {"agree": 6, "disagree": 0}, "on_each_pair's_order": {"agree": 11, "disagree": 0, "too_close_to_tell": 4}, "mean_difference": -3.47, "mean_absolute_difference_as_percent_of_the_mean_size": 2.9, "mean_absolute_difference_in_changes_between_members_as_percent_of_their_mean_size": 18.1}}}, {"quantity": "the barrier on the lowest free path found, in meV per formula unit", "methods_and_checks": ["DFT, from structures that the learned potential PET-MAD proposed. Each semilocal functional has its own relaxations, and any other method is a single point on those of r²SCAN+rVV10. A barrier is its top over the starting state, so it leaves out the larger climb from any lower structure on the way. On a free path the rows of atoms needn't reverse in step, so its barrier depends on the cell's size. The main method is r²SCAN+rVV10. The other methods have only the saddle that is highest in the main one. Barriers have no measured values. The nearest checks against measurements follow, for r²SCAN+rVV10. The steepest slope of a uniform reversal's energy against its polarisation, in stress-free cells, against alloy films' coercive fields: 4.0 times as large on 9 values (mark 50%). This missed our marks. In clamped AlScN it's 6 times. Films switch by nuclei and moving walls. That slope's relative changes, against those of coercive fields: the changes are 39% off; 12 of 14 go the right way. This met our marks."], "members": [{"member": "n = 0 (Al36Sc12N48)", "r²SCAN+rVV10": 75.2, "r²SCAN": 73.2, "PBEsol": 71.4, "LDA": 73.4, "HSE06": 72.3}, {"member": "n = 1 (Al35Sc12YN48)", "r²SCAN+rVV10": 73.8, "r²SCAN": 71.6, "PBEsol": 66.5, "LDA": 68.9, "HSE06": 70.4}, {"member": "n = 2 (Al34Sc12Y2N48)", "r²SCAN+rVV10": 71.1, "r²SCAN": 68.4, "PBEsol": 67.1, "LDA": 69.7, "HSE06": 67.2}, {"member": "n = 4 (Al32Sc12Y4N48)", "r²SCAN+rVV10": 64.3, "r²SCAN": 61.9, "PBEsol": 59.8, "LDA": 62.0, "HSE06": 60.0}, {"member": "n = 6 (Al30Sc12Y6N48)", "r²SCAN+rVV10": 51.6, "r²SCAN": 48.9, "PBEsol": 49.0, "LDA": 50.7, "HSE06": 48.1}, {"member": "n = 8 (Al28Sc12Y8N48)", "r²SCAN+rVV10": 46.4, "r²SCAN": 45.0, "PBEsol": 42.1, "LDA": 42.7, "HSE06": 43.2}], "agreement": {"margin": 2.0, "all methods": {"on_each_member's_sign": {"agree": 6, "disagree": 0}, "on_each_pair's_order": {"agree": 13, "disagree": 0, "too_close_to_tell": 2}}, "r²SCAN against r²SCAN+rVV10": {"on_each_member's_sign": {"agree": 6, "disagree": 0}, "on_each_pair's_order": {"agree": 14, "disagree": 0, "too_close_to_tell": 1}, "mean_difference": -2.23, "mean_absolute_difference_as_percent_of_the_mean_size": 3.5, "mean_absolute_difference_in_changes_between_members_as_percent_of_their_mean_size": 4.0}, "PBEsol against r²SCAN+rVV10": {"on_each_member's_sign": {"agree": 6, "disagree": 0}, "on_each_pair's_order": {"agree": 13, "disagree": 0, "too_close_to_tell": 2}, "mean_difference": -4.42, "mean_absolute_difference_as_percent_of_the_mean_size": 6.9, "mean_absolute_difference_in_changes_between_members_as_percent_of_their_mean_size": 11.9}, "LDA against r²SCAN+rVV10": {"on_each_member's_sign": {"agree": 6, "disagree": 0}, "on_each_pair's_order": {"agree": 13, "disagree": 0, "too_close_to_tell": 2}, "mean_difference": -2.5, "mean_absolute_difference_as_percent_of_the_mean_size": 3.9, "mean_absolute_difference_in_changes_between_members_as_percent_of_their_mean_size": 12.6}, "HSE06 against r²SCAN+rVV10": {"on_each_member's_sign": {"agree": 6, "disagree": 0}, "on_each_pair's_order": {"agree": 14, "disagree": 0, "too_close_to_tell": 1}, "mean_difference": -3.53, "mean_absolute_difference_as_percent_of_the_mean_size": 5.5, "mean_absolute_difference_in_changes_between_members_as_percent_of_their_mean_size": 4.2}}}, {"quantity": "the polarisation that reverses by the layered hexagonal structure, in μC/cm²", "methods_and_checks": ["DFT, from structures that the learned potential PET-MAD proposed. Each semilocal functional has its own relaxations, and any other method is a single point on those of r²SCAN+rVV10. The nearest checks against measurements follow, for r²SCAN+rVV10. The polarisation, against the remanent one of AlScN, AlBN, AlYN, AlGdN, GaScN and ZnMgO films: 7% off on 15 values (mark 10%); the changes are 37% off; 6 of 6 go the right way. This met our marks."], "members": [{"member": "n = 0 (Al36Sc12N48)", "r²SCAN+rVV10": 116.9, "r²SCAN": 117.3, "PBEsol": 115.6, "LDA": 116.6}, {"member": "n = 1 (Al35Sc12YN48)", "r²SCAN+rVV10": 116.0, "r²SCAN": 116.3, "PBEsol": 114.6, "LDA": 115.6}, {"member": "n = 2 (Al34Sc12Y2N48)", "r²SCAN+rVV10": 113.7, "r²SCAN": 114.1, "PBEsol": 112.2, "LDA": 113.1}, {"member": "n = 4 (Al32Sc12Y4N48)", "r²SCAN+rVV10": 108.7, "r²SCAN": 109.2, "PBEsol": 107.0, "LDA": 107.7}, {"member": "n = 6 (Al30Sc12Y6N48)", "r²SCAN+rVV10": 103.1, "r²SCAN": 103.9, "PBEsol": 101.1, "LDA": 101.4}, {"member": "n = 8 (Al28Sc12Y8N48)", "r²SCAN+rVV10": 100.3, "r²SCAN": 101.1, "PBEsol": 98.0, "LDA": 98.1}], "agreement": {"margin": 0.3, "all methods": {"on_each_member's_sign": {"agree": 6, "disagree": 0}, "on_each_pair's_order": {"agree": 15, "disagree": 0}}, "r²SCAN against r²SCAN+rVV10": {"on_each_member's_sign": {"agree": 6, "disagree": 0}, "on_each_pair's_order": {"agree": 15, "disagree": 0}, "mean_difference": 0.533, "mean_absolute_difference_as_percent_of_the_mean_size": 0.5, "mean_absolute_difference_in_changes_between_members_as_percent_of_their_mean_size": 3.0}, "PBEsol against r²SCAN+rVV10": {"on_each_member's_sign": {"agree": 6, "disagree": 0}, "on_each_pair's_order": {"agree": 15, "disagree": 0}, "mean_difference": -1.7, "mean_absolute_difference_as_percent_of_the_mean_size": 1.5, "mean_absolute_difference_in_changes_between_members_as_percent_of_their_mean_size": 5.5}, "LDA against r²SCAN+rVV10": {"on_each_member's_sign": {"agree": 6, "disagree": 0}, "on_each_pair's_order": {"agree": 15, "disagree": 0}, "mean_difference": -1.03, "mean_absolute_difference_as_percent_of_the_mean_size": 0.9, "mean_absolute_difference_in_changes_between_members_as_percent_of_their_mean_size": 10.9}}}]}